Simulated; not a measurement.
{"formula": "Cd2SeS", "space_group": "P3m1", "property": "point defect", "of": {"defect": "Cr on Cd's site", "site": ["Cd", "1b", "1/3", "2/3", 0.4787]}, "method": {"name": "r²SCAN+rVV10 supercell at one k-point, searched from several starting structures in PBEsol, corrected for its size, and set against HSE06's band edges", "program": "VASP 6.6.1, with our DFT code for the band edges and the permittivity, and pydefect 0.10.1 for the correction", "known_error": "Twenty-nine levels of Ti to Cu, nearly all in tetrahedral semiconductors, were 0.2 eV from measured ones on average, but both in gaps of over 3.5 eV were 0.8 too high; formation energies were 0.5 eV off for Schottky and Frenkel pairs, nearly all in halides, and a like calculation of neutral oxygen vacancies was 0.8 eV off."}, "notes": ["Charges from +4 to −2 were calculated, in a supercell of 48 atoms whose images lie 10.9 Å apart. There, at one mean-value k-point, away from Γ, VASP relaxed 41 defect structures with PBEsol, and then, with r²SCAN+rVV10, the best at each charge that the defect held. A relaxation stops, often at its first step in the second functional, once it is predicted to gain under 4 meV more in the first or 8 meV in the second, and that gain is counted. One that runs out of steps may have up to 50 meV left. The size correction (after Kumagai and Oba) uses a static permittivity of 9.1 to 9.6 by axis. Of two sites it is on the one that is lowest at a charge of +4, by 0.29 eV in PBEsol. Its other charges were started only there, and on another site its levels may differ.", "The remaining notes are on the crystal's structure and ground state.", "The gap in r²SCAN+rVV10 is typically 20 to 30% too narrow, by our tests."], "caution": "Some of these results are doubtful; see the notes after them.", "values": {"host_band_gap_eV": 1.73, "stable_charges": [2, 1, 0], "transition_levels": [{"charges": "+2/+1", "above_valence_band_eV": 0.08, "below_conduction_band_eV": 1.66}, {"charges": "+1/0", "above_valence_band_eV": 0.92, "below_conduction_band_eV": 0.81}], "formation_energy_with_fermi_level_at_valence_band_top_eV": {"+2": 0.13, "+1": 0.21, "0": 1.13, "-1": 3.19}, "formation_energy_with_fermi_level_in_mid_gap_eV": 1.07, "growth_for_these_energies": {"favours_the_defect": "most", "chemical_potentials_from_elements_at_0_K_eV": {"Cr": -0.42, "Cd": 0.0}, "in_equilibrium_with": ["the phases into which the crystal would decompose, in its place", "elemental Cd", "solid CdS from the Materials Project", "solid CdCr₂S₄ from the Materials Project"]}, "unpaired_electrons": {"+2": 2, "+1": 3, "0": 4}, "capture_of_a_carrier": {"charge_before": 0, "captures": "hole", "zero_phonon_line_eV": 0.92, "relaxation_energy_eV": 0.3, "mean_phonon_energy_meV": 23, "huang_rhys_factor": 12.9, "classical_barrier_to_nonradiative_capture_eV": 0.32, "emission_peak_if_radiative_eV": 0.62, "emission_width_at_300_K_eV": 0.3}}, "structure": {"cell": {"a": 4.227, "c": 6.896}, "sites": [["Cd", "1a", 0, 0, 0], ["Cd", "1b", "1/3", "2/3", 0.4787], ["Se", "1a", 0, 0, 0.6162], ["S", "1b", "1/3", "2/3", 0.111]], "relaxed_in": "r²SCAN+rVV10", "starting_structure": "a calculated one from the Materials Project"}, "ground_state": {"method": "r²SCAN+rVV10", "program": "our DFT code", "energy_above_hull_meV_per_atom": 7, "magnetic_order": "none"}, "notes_on_the_results": {"notes": ["Aligned by the mean electrostatic potential, HSE06's valence-band top lies 0.30 eV below r²SCAN+rVV10's, and its conduction-band bottom 0.25 eV above r²SCAN+rVV10's, whose gap is 1.18 eV with the supercell's settings. Unless it is said below, a deep level stays put while those edges move, so its depth changes by that edge's shift.", "No negative state was found to be stable in the gap (though the crossing (0/−1) lies only 0.33 eV inside the conduction band).", "At a charge of +2, with two unpaired electrons and 84% of the atoms' spin on one Cr, it has 1 S at 2.24 Å and 3 Se at 2.35 Å, where Cd had 1 S at 2.54 Å and 3 Se at 2.62 Å. At a charge of +1, with three unpaired electrons and 91% of the atoms' spin on one Cr, it has 1 S at 2.33 Å and 3 Se at 2.43 Å, where Cd had 1 S at 2.54 Å and 3 Se at 2.62 Å. At a charge of 0, with four unpaired electrons and 94% of the atoms' spin on one Cr, it has 1 S at 2.39 Å and 3 Se at 2.47 to 2.54 Å, where Cd had 1 S at 2.54 Å and 3 Se at 2.62 Å.", "These energies put the crystal 7 meV per atom above its competing phases of other formulas, which is within the functional's error, so it is taken as level with them, which narrows the chemical potentials' range or fixes them.", "At a charge of 0 the defect can capture a hole from the valence-band top, which frees 0.92 eV. The atoms then move, by 3.7 amu^½ Å in mass-weighted distance, and give 0.30 eV to phonons, so the emission peaks at 0.62 eV. Of that relaxation, 0.10 eV is the correction for the cell's size, mostly for the ions' polarisation beyond it. The motion and its forces are only those within the cell. By the forces that set off that motion, the phonons' mean energy is 23 meV, and so the Huang–Rhys factor is 13. That makes the band 0.20 eV wide at half its height in the cold, and 0.30 eV at 300 K. The two states' parabolas cross 0.32 eV up, which is the classical barrier to capture without light. Any error in HSE06's gap passes into these energies. Stiff modes rule the phonons' mean energy, so the Huang–Rhys factor is a lower bound. This isn't the light of a transition within Cr's own d or f shells, which wasn't calculated. In our tests in GaN, this method's emission peaks were 0.15 to 0.9 eV too low.", "Where Cr has a partly filled d or f shell, its levels are less sure, since r²SCAN misplaces such a shell. That near the valence-band top, and at so high a charge, (+2/+1) may not lie in the gap at all, given the error of the correction for the cell's size.", "With the Fermi level at the valence-band top, the formation energy is 2.41 eV at a charge of +4. By these runs that charge is never stable, and in a larger cell the defect may not keep it.", "The level (+2/+1) lies inside r²SCAN's own valence band, and would leave the gap if it moved with that edge to HSE06's. Only the nearest neighbours are listed, so longer bonds may be left out."]}, "run_times": {"this_property": ["Our DFT code, r²SCAN single point, 2 runs (4 atoms): 7 s (144 k-points) and 11 s (450 k-points) on 4 vCPUs (AMD EPYC).", "Our DFT code, r²SCAN single point with band energies, 3 runs (4 atoms): from 7 s (144 k-points, bands at 3 k-points) to 11 s (240 k-points, bands at 4 k-points) on 4 vCPUs (AMD EPYC), summing to 28 s.", "Our DFT code, HSE06 single point (4 atoms, 196 k-points): 14 s on 16 vCPUs (AMD EPYC).", "Our DFT code, r²SCAN DFPT Γ-point phonons, permittivity and Born charges with their ground state (4 atoms, 243 k-points, further k-points of its own for the field's response): 39 s on 16 vCPUs (AMD EPYC).", "pydefect, finite-size charge corrections, 44 runs: 2 to 4 s each on 4 vCPUs, summing to 1.8 min.", "Its runs, timed or not, include those on the perfect crystal, and any on an element, but not those behind its hull of competing phases."]}}